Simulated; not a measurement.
{"formula": "Ba2AmTeO6", "space_group": "R-3", "property": "band gap", "method": {"name": "HSE06, without phonons or spin–orbit coupling", "program": "our DFT code", "known_error": "We have no test on such magnets, and in our tests on four magnetic dioxides of actinides HSE06 missed the measured gap by 0.3 eV on average."}, "notes": ["The least direct gap is taken within one spin.", "With americium this gap may depend on the code: in our one test, of its diiodide, VASP's was 0.4 eV narrower than our DFT code's.", "HSE06's band edges were sought on its k-mesh, at points where the ground state's bands lie at or near their edges, and where its own levels pointed to a narrower gap. So a place that symmetry doesn't fix is usually taken from those bands, and is only rough.", "HSE06 with spin–orbit coupling isn't set up here for magnets.", "Spin–orbit coupling, which is left out, splits a partly filled f shell, and may change this gap markedly.", "Coordinates of k are in the reciprocal axes of the conventional cell.", "The remaining notes are on the crystal's structure and ground state.", "Nearly all the compounds of Am from which the hull is built are copies of like elements' compounds, so a missing competing phase is likelier than usual.", "A partly filled 5f shell has several states in r²SCAN, and a calculation can end in one that is up to 0.1 eV per atom above the lowest, with another gap and another ranking of the magnetic orders. An order of the 5f electrons can distort a crystal far more here than it really does: in our tests it strained a cubic one by 3.5%. In our tests against measurement, r²SCAN bound trivalent americium too weakly, by about 0.8 eV for each Am atom, and tetravalent by 0.4. So it can make americium divalent where it really isn't.", "The ground state's moments on americium are the spins alone, without the orbital moments that spin–orbit coupling brings. In trivalent americium, the usual kind, the orbital moment cancels the spin, so americium may really have no moment.", "r²SCAN can give a metal moments that are too large, or that the real one lacks, and can choose the wrong order."], "caution": "The crystal's structure or ground state is in some doubt; see the notes after the results.", "values": {"band_gap_eV": 1.31, "gap_type": "indirect", "valence_top_at": "near k = (0.35, 0.25, 0.5)", "conduction_bottom_at": "zone-boundary point k = (0, 0, 1.5)", "least_direct_gap_eV": 1.87, "least_direct_gap_at": "near k = (0.2, 0, 1.1)", "band_gap_with_spin_orbit_eV": null}, "structure": {"cell": {"a": 6.163, "c": 29.575}, "sites": [["Ba", "6c", 0, 0, 0.1215], ["Ba", "6c", 0, 0, 0.3741], ["Am", "6c", 0, 0, 0.2482], ["Te", "3a", 0, 0, 0], ["Te", "3b", 0, 0, 0.5], ["O", "18f", 0.0126, 0.5646, 0.6237], ["O", "18f", 0.0374, 0.568, 0.129]], "relaxed_in": "r²SCAN", "starting_structure": "a guess, made by putting other elements into another crystal's structure, with its cell estimated from like compounds, by learned potentials and a fit to DFT's volumes"}, "ground_state": {"method": "r²SCAN", "program": "our DFT code", "energy_above_hull_meV_per_atom": 100, "band_gap_eV": 0.0, "band_gap_with_spin_orbit_eV": 0.0, "magnetic_order": "ferromagnetic", "kind_of_order_is_decided_in_this_method": false}, "notes_on_the_results": {"notes": ["Both edges belong to the majority spin.", "The structure was relaxed as a metal's, since r²SCAN leaves it no gap.", "The remaining notes are on the crystal's structure and ground state.", "The crystal's relaxation began in space group R-3 with 10 atoms in the primitive cell, and didn't keep that symmetry.", "The magnetic order is undecided, since an order that lay near or below parallel spins in rougher runs has no final run on this structure.", "The ground state's Fermi level lies about 0.7 eV below a gap of about 0.4 eV, with 2 holes between them for every 20 atoms. r²SCAN puts the filled 5f levels of americium too high and the empty ones too low, which can close a gap, and then makes its magnetic order unreliable. Such salts are usually insulators, so the real crystal may well have a gap.", "Spin–orbit coupling takes the ground state's density of states at the Fermi level from 0.08 to 0.14 per eV per atom."]}, "run_times": {"this_property": ["Our DFT code, HSE06 single point with band energies, 2 runs (20 atoms, 60 k-points, bands at 11 k-points, spin-polarised): 16 to 22 min each on 32 vCPUs (Intel Xeon).", "Our DFT code, PBEsol+U single point, 2 runs (20 atoms, 12 k-points, spin-polarised): 24 to 60 s each on 4 vCPUs (Intel Xeon).", "Our DFT code, PBEsol+U search for the lowest filling of the orbitals (20 atoms, 12 k-points, spin-polarised, light settings): 1.8 min on 4 vCPUs (Intel Xeon).", "Together these used 21 vCPU-hours."]}}